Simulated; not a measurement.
{"formula": "BaAc2PtO5", "space_group": "P4/mbm", "property": "refractive index and optical absorption", "method": {"name": "r²SCAN by independent particles, moved to HSE06's gap, without excitons, local fields, phonons or spin–orbit coupling", "program": "dft", "known_error": "In our tests on 54 crystals with direct gaps over 1.2 eV, it missed the refractive index measured below the gap by 3% on average, while Abbe numbers were about a quarter too high, and absorption near the edge was often only half the measured."}, "notes": ["If this gap lies between the filled and the empty d levels of Pt, excitations within that shell can absorb light far below it.", "The onsets share the error of HSE06's gap. We have no test on such crystals, and in our tests on nine compounds of Pd, Pt or Ir without moments, none an oxide, fluoride or chloride, HSE06 missed the measured gap by 0.3 eV on average, either way.", "The remaining notes are on the crystal's structure and ground state.", "In our tests on compounds of Rh, Ir, Pd, Pt or Au with oxygen or a halogen, the gap in r²SCAN was typically 30 to 50% narrower than HSE06's, which may itself be too wide.", "With spin–orbit coupling a gap in r²SCAN is usually too narrow, so it needn't be nearer the real one than the gap without."], "caution": "Some of these results are doubtful; see the notes after them.", "structure": {"cell": {"a": 7.13, "c": 5.987}, "sites": [["Ba", "2a", 0, 0, 0], ["Pt", "2d", 0, 0.5, 0], ["Ac", "4h", 0.1747, 0.6747, 0.5], ["O", "2b", 0, 0, 0.5], ["O", "8k", 0.3595, 0.8595, 0.241]], "relaxed_in": "r²SCAN", "starting_structure": "a guess, made by putting other elements into another crystal's structure, and relaxing or resizing it with learned potentials"}, "values": {"refractive_index_at_long_wavelengths": 2.18, "electronic_permittivity": 4.75, "refractive_index_at_589_nm": 2.24, "refractive_index_at_589_nm_by_polarisation": {"across c": 2.24, "along c": 2.25}, "birefringence_at_long_wavelengths": 0.016, "birefringence_at_589_nm": 0.015, "abbe_number": 25, "onset_of_direct_absorption_at_1_per_μm_eV": 3.99, "onset_above_band_gap_eV": 0.38, "onset_of_direct_absorption_at_10_per_μm_eV": 4.13, "direct_absorption_at_589_nm_per_μm": 0, "efficiency_of_an_ideal_solar_cell_0.5_μm_thick_by_direct_absorption_percent": 0.0}, "ground_state": {"method": "r²SCAN", "program": "dft", "energy_above_hull_meV_per_atom": 0, "magnetic_order": "none"}, "notes_on_the_results": {"notes": ["Every transition is moved up by 0.90 eV, which makes the least direct gap 3.99 eV, as in HSE06. The band gap in HSE06 is 3.61 eV, and without phonons nothing is absorbed between the two.", "The transition across r²SCAN's least direct gap, at M, is allowed: its Kane energy 2|p|²/m is 1.87 eV, as a mean over polarisations (2.0 across c and 1.6 along c). Several states lie at each end, and the Kane energy is summed over those at one end.", "Up to 11 eV, the mean ε₂, smoothed by 0.1 eV, has peaks of 2.2 at 4.6 eV, 6.2 at 8.0 eV and 5.2 at 9.9 eV.", "Spin–orbit coupling, which is left out, narrows the least direct gap by 0.32 eV, and may move the onsets by as much."]}, "run_times": {"this_property": ["HSE06 single point with band energies (18 atoms, 36 k-points, bands at 5 k-points): 37 s on 32 vCPUs (Intel Xeon).", "r²SCAN single point with independent-particle optics, 2 runs (18 atoms, 48 k-points): 37 s (1 k-point for the optics, 99 empty bands) and 12 min (130 empty bands, k·p interpolation between the k-points) on 4 vCPUs (Intel Xeon).", "Together these used 70 vCPU-minutes."]}}